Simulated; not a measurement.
{"defect": "interstitial H", "place": "1.8 Å into the amorphous SiO₂ from interface 2, 4H-SiC(1-100) under SiO₂", "stack": "SiO₂ on 4H-SiC(1-100)", "series": ["interstitial H in a stack of SiO₂ on 4H-SiC(1-100), by its depth at interface 2, 4H-SiC(1-100) under SiO₂"], "model": "The clean cell has 265 atoms and is 12.3 × 10.1 Å in the plane. It repeats 13 Å of 4H-SiC and 12 Å of amorphous SiO₂, with no vacuum. In the plane the 4H-SiC has r²SCAN's lattice constant (a = 3.078 Å). The film is one small, fully bonded network of about 2.2 g/cm³, which stands in for the glass. Interface 1 has seven Si–O, four C–Si and three C–O bonds to the film. Interface 2 has seven Si–O, five C–Si and two C–O bonds to the film. The cell is one of 48 networks that were annealed by switching bonds under a model of springs, with four H atoms on chosen sorts of site. The learned potential PET-MAD relaxed the lowest, and r²SCAN chose among eight for a low energy, a clean gap, a small field in the channel and a usual density. The cell was aged until 47 anneals and pushes with PET-MAD proposed nothing that r²SCAN put 0.01 eV lower. r²SCAN then relaxed its atoms and its period. A real interface has many local structures, and this is only one.", "method": "Plane-wave PAW DFT in our DFT code, with waves that fade out about a cutoff of 510 eV and end at 561, the one k-point (¼, ¼, ¼) and 0.01 eV of Gaussian smearing. The meta-GGA r²SCAN and the screened hybrid HSE06 each relaxed all the atoms, at a fixed lattice. The learned potential PET-MAD, which knows no charge, relaxed 114 starts near this site and proposed 32 forms. Rough neutral single points, and then the relaxed states' orbitals, suggested which charges could be stable with the Fermi level between about -1.6 and 4.7 eV on HSE06's scale below. No charge past ±4 was tried, nor past ±2 in a cell that differs from the clean one only by an O atom or an added H. r²SCAN relaxed the likeliest forms, and some that were built by rule, with the charge +1, 0 or −1. In each charge that it held, it also relaxed any new form among the lowest two that another learned potential found from those forms and 32 or more distortions. That search had two rounds, whose starts and forms are counted together, repeats included. The second had more and other distortions, and handed up to twice as many forms to r²SCAN. HSE06 relaxed the lowest of them and further starts, with the charge +1, 0 or −1. Each charge's lowest state was then solved again, in every functional, with a free spin and a search for lower electronic states. A charge counts only if it stays at the defect. Its periodic images are removed by this study's own solution of Komsa and Pasquarello's model, with a Gaussian charge and a fitted dipole between layers of calculated permittivity, lined up at the far atoms. As a check, HSE06 relaxed each state again in a cell of twice the area, without that search. A layer's band edges are calculated apart, in the same functional on a k-mesh, and lined up by the potential at its inner atoms. They are the bulk material's, and lack a thin layer's confinement, though a monolayer's are those of the lone sheet. A crystal's have r²SCAN's shift from spin–orbit coupling, which nothing else has, and a glass's lie in the tails of its bands. No energy has vibrations or temperature.", "known_errors": "Against 10 measured levels of dangling bonds at Si and SiC under SiO₂, HSE06 was 0.58 eV off on average (28% of the gap). That failed our check, as it did no better between like cases than predicting no change. On Si its +1/0 levels were on average 0.31 eV too low (28%), and its 0/−1 levels 0.13 eV too high (12%). On SiC those of a C adatom over a second-layer C, which may not be the measured centre, were 2.01 eV too high (62%). On the hollow site, which was tried afterwards, its +1/0 level was 0.43 eV too low (13%), and its 0/−1 level 0.92 eV too high (28%). Against 46 measured levels of main-group defects in bulk crystals, placed in the middle of such stacks' channels, HSE06 gave a value for 43, and was 0.13 eV off on average (7% of the gap). That missed our marks, but beat predicting no change between like cases. Against 24 measured levels of transition metals placed likewise, HSE06 was 0.18 eV off on average (13% of the gap). That passed our check. Against 9 measured levels in insulators, which are less surely assigned, HSE06 gave a value for 7, and was 0.54 eV off on average (8% of the insulator's calculated gap), mostly too low. That missed our marks, but beat predicting no change between like cases. Against 36 measured valence offsets at insulators, HSE06 was 0.73 eV off on average (36% of their size), mostly too low. That missed our marks, but beat predicting no change between like cases. HSE06's isotropic hyperfine couplings were a median of 22% from 9 measured ones. That missed our marks, but beat predicting no change between like cases. A 4×4 k-mesh moved r²SCAN's formation energies of seven defects by up to 0.03 eV (about 1%) in a stack on Si that is 12 Å wide, and a Si vacancy's by 0.18 eV (about 5%) in one of 11 Å. The search for forms had one round unless the method says two, and it can miss a lower one, above all in a glass. After one round, a harder search put some charge over 0.1 eV lower in r²SCAN in 18 of 70 random defects, by 0.55 eV on average (19% of those formation energies) and up to 1.3. After two, a third round did so in 8 of 50 others, by 0.47 eV on average (23% of those formation energies) and up to 1.0. A state with fewer than two unpaired electrons had our DFT code's light search for lower electronic states, and its standard one lowered none of 180 such states. In 139 defects, VASP's r²SCAN levels on the same structures differed by 0.02 eV on average (0.8% of the first layer's HSE06 gap).", "notes": ["In HSE06's charge 0 and −1 one of the interface's own C–O bonds has broken (C6–O234), which takes up to two electrons. A level that breaks it may be the stack's own, and not the defect's.", "In HSE06's charge 0 and −1 the H is no atom or hydride, but still a proton on an anion, and each electron beyond charge +1 lies on the stack's own atoms beside it.", "The defect may have further levels in its own layer's wider gap, since a charge whose orbital lies in the bands of 4H-SiC can't be kept on it here."], "conventions": "Edges, levels and orbitals count from each functional's own valence edge of 4H-SiC, where that layer comes nearest to the defect. A formation energy has the Fermi level there, and exchanges atoms with H₂ molecules. Atoms keep their numbers in the clean stack. The near atoms' places count from the defect's centre, with z across the layers. Each is at its periodic image nearest that, so a bond may cross the cell's edge. An IAO charge is an atom's charge in our DFT code's intrinsic atomic orbitals. A distortion includes any shift of whole layers against each other, which so small a cell can exaggerate.", "band_edges_eV": {"HSE06": {"4H-SiC": {"valence": 0.0, "conduction": 3.13}, "amorphous SiO₂": {"valence": -2.45, "conduction": 5.02}}, "HISS": {"4H-SiC": {"valence": 0.0, "conduction": 3.67}, "amorphous SiO₂": {"valence": -2.76, "conduction": 5.78}}, "TASK": {"4H-SiC": {"valence": 0.0, "conduction": 2.96}, "amorphous SiO₂": {"valence": -2.25, "conduction": 6.25}}, "r²SCAN": {"4H-SiC": {"valence": 0.0, "conduction": 2.6}, "amorphous SiO₂": {"valence": -2.02, "conduction": 4.34}}, "G₀W₀ from HSE06, in the bulk crystal, on HSE06's scale, with no like correction to the defect's levels": {"known_error": "G₀W₀'s edges aren't shown to be better than the hybrids'.", "4H-SiC": {"valence": -0.68, "conduction": 3.01}}}, "lowest held charges as the Fermi level rises through the gap of 4H-SiC": {"HSE06": ["+1", "0", "−1"], "HISS": ["+1", "0", "−1"], "TASK": ["+1", "0", "−1"], "r²SCAN": ["+1", "0", "−1"]}, "charge_transition_levels": [{"charges": "+1/0", "eV": {"HSE06": 0.93, "HISS": 1.13, "TASK": 0.16, "r²SCAN": 0.33}, "against 4H-SiC": {"in the gap": ["HSE06", "HISS", "TASK", "r²SCAN"]}, "in_HSE06": {"both_charges_can_be_the_lowest": true, "that without the shift of the whole 4H-SiC against the rest": 6.7, "note": "The two charges differ in their bonds, so the distortion and any relaxation energy include that rebonding, which may have a barrier.", "from the edges of 4H-SiC, eV": {"over_valence": 0.93, "under_conduction": 2.2}, "from the edges of amorphous SiO₂, eV": {"over_valence": 3.38, "under_conduction": 4.09}, "eV in a cell of twice the area": 1.02}}, {"charges": "0/−1", "eV": {"HSE06": 1.5, "HISS": 1.98, "TASK": 1.05, "r²SCAN": 1.13}, "against 4H-SiC": {"in the gap": ["HSE06", "HISS", "TASK", "r²SCAN"]}, "in_HSE06": {"both_charges_can_be_the_lowest": true, "mass_weighted_distortion_angstrom_root_u": 2.3, "from the edges of 4H-SiC, eV": {"over_valence": 1.5, "under_conduction": 1.63}, "from the edges of amorphous SiO₂, eV": {"over_valence": 3.95, "under_conduction": 3.52}, "at the fixed atoms of charge 0": {"vertical_level_eV": 2.52, "relaxation_energy_eV": 1.02}, "at the fixed atoms of charge −1": {"vertical_level_eV": 0.63, "relaxation_energy_eV": 0.88}, "eV in a cell of twice the area": 1.53}}], "U = E(q+1) + E(q−1) − 2E(q), in eV, by q": {"0": {"HSE06": 0.57, "HISS": 0.85, "TASK": 0.89, "r²SCAN": 0.8}}, "agreement_of_the_functionals": {"formation_energies_of_one_sign": "3 of 3"}, "run_times": ["r²SCAN relaxation in our DFT code, 32 runs (265 to 266 atoms): 40 to 443 s each on 16 vCPUs (AMD EPYC, AMD EPYC 9755, Intel Xeon, Intel Xeon 6975P-C).", "search of the defect's forms with the learned potential PET-MAD, 2 runs (266 atoms): 656 to 1,022 s each on 16 vCPUs (AMD EPYC, Intel Xeon).", "r²SCAN single point with a search for lower states in our DFT code, 4 runs (265 to 266 atoms): 95 to 218 s each on 16 vCPUs (AMD EPYC, Intel Xeon).", "r²SCAN rough single points on the proposed forms in our DFT code, 8 runs (266 atoms): 93 to 206 s each on 16 vCPUs (AMD EPYC, AMD EPYC 9755, Intel Xeon, Intel Xeon 6975P-C).", "relaxations with a learned potential, and not DFT, 6 runs (266 atoms): 8 to 13 s each on one shared H100.", "HSE06 relaxation in our DFT code, 5 runs (265 to 266 atoms): 236 to 490 s each on 16 vCPUs (AMD EPYC, AMD EPYC 9755, Intel Xeon).", "HSE06 single point with a search for lower states in our DFT code (265 atoms): 29 s on one H200.", "HSE06 single point with a search for lower states in our DFT code, 5 runs (266 atoms): 434 to 915 s each on 32 vCPUs (AMD EPYC, Intel Xeon).", "HISS single point with a search for lower states in our DFT code, 3 runs (266 atoms): 444 to 493 s each on 32 vCPUs (AMD EPYC).", "HISS single point with a search for lower states in our DFT code (265 atoms): 60 s on one H100.", "TASK single point with a search for lower states in our DFT code, 4 runs (265 to 266 atoms): 78 to 385 s each on 16 vCPUs (AMD EPYC, Intel Xeon).", "HSE06 relaxation in our DFT code, 2 runs (530 to 531 atoms): 26 to 56 s each on one H100.", "HSE06 relaxation in our DFT code, 2 runs (531 atoms): 657 to 1,206 s each on 32 vCPUs (AMD EPYC, Intel Xeon)."]}